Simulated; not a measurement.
{"formula": "SnI4", "space_group": "P-43m", "property": "Bader charges", "method": {"name": "r²SCAN+rVV10, with Bader's analysis of the density", "program": "our DFT code", "known_error": "In our tests on over 100 crystals, our DFT code's and VASP's mean charges of an element differed by 0.01 e in the median, and by about 0.3 e at most, in perchlorates, where our DFT code's match a calculation with all the electrons."}, "notes": ["A Bader charge is not an oxidation state: in a salt it's usually smaller, and in an alloy it also counts how the atoms share the space.", "Our own script averages the atoms' charges, and gives any maximum of the density on a bond between two like atoms of a non-metal or metalloid to those atoms.", "The values leave out spin–orbit coupling.", "The remaining notes are on the crystal's structure and ground state.", "A real form can lie above another if it is made at high pressure or temperature. DFT can also misrank two forms, as r²SCAN puts rutile above anatase, and hcp Co above bcc.", "With spin–orbit coupling a gap in r²SCAN+rVV10 is usually too narrow, so it needn't be nearer the real one than the gap without."], "caution": "The crystal's structure or ground state is in some doubt; see the notes after the results.", "values": {"mean_charges_e": {"Sn": 1.29, "I": -0.32}, "mean_basin_volumes_Å3": {"Sn": 22.2, "I": 50.7}}, "structure": {"cell": {"a": 6.084}, "sites": [["Sn", "1a", 0, 0, 0], ["I", "4e", 0.2549, 0.2549, 0.2549]], "relaxed_in": "r²SCAN+rVV10", "starting_structure": "a calculated one from the Materials Project"}, "ground_state": {"method": "r²SCAN+rVV10", "program": "our DFT code", "energy_above_hull_meV_per_atom": 31, "magnetic_order": "none"}, "notes_on_the_results": {"notes": ["The remaining notes are on the crystal's structure and ground state.", "The crystal lies 31 meV per atom above another structure of this formula, a measured one (COD 2310817) in space group Pa-3.", "In our tests on crystals of molecules, so narrow a gap in r²SCAN+rVV10 was typically 25 to 40% narrower than HSE06's, which may itself be too narrow."]}, "run_times": {"this_property": ["Our DFT code, r²SCAN+rVV10 single point with Bader charges (5 atoms, 256 k-points): 20 s on 4 vCPUs (Intel Xeon)."]}}